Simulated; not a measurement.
{"formula": "MgPtSb", "space_group": "F-43m", "property": "surface energy and work function", "of": {"face": "(1 1 1)", "terminations": ["Sb, with Pt at 0.91 Å beneath it as cut", "Mg, with Pt at 0.91 Å beneath it as cut"]}, "method": {"name": "r²SCAN on a slab", "program": "dft", "known_error": "In our r²SCAN tests, work functions were 0.2 eV too low on average and up to 0.7 (37 faces of 16 crystals), and five elements' mean surface energies within 21% of measurement; compounds' are untested."}, "notes": ["The surface stress is rough: in our test on one face of a metal, it went from 0.8 to 1.9 N/m with the mesh and the thickness.", "The cut breaks 17.5 Mg–Sb (3.15 Å), 5.8 Mg–Pt (2.72 Å) and 5.8 Pt–Sb (2.72 Å) bonds per nm², for the two new faces together.", "The slab's two sides differ, so its energy and stress are their means, and any pair of numbers is in the order of the terminations.", "The slab is bare and stoichiometric. A learned potential (PET-OMat) chose its cut and starting positions, from which r²SCAN relaxed it, with its middle held. A reconstruction may have been missed, and no other thickness was tried.", "The values leave out spin–orbit coupling."], "values": {"mean_surface_energy_J_per_m2": 0.9, "work_function_eV": [4.74, 3.02], "mean_tensile_surface_stress_averaged_over_directions_N_per_m": -0.7, "outer_atoms_move_out_from_slab_middle_A": [{"Sb": -0.17}, {"Mg": -0.26}]}, "structure": {"cell": {"a": 6.293}, "sites": [["Mg", "4a", 0, 0, 0], ["Pt", "4c", 0.25, 0.25, 0.25], ["Sb", "4b", 0.5, 0.5, 0.5]], "relaxed_in": "r²SCAN", "starting_structure": "a calculated one from the Materials Project", "slab": {"atoms": 12, "thickness_A": 14.5, "surface_cell": {"a": 4.45, "b": 4.45, "gamma": 120.0}}}, "ground_state": {"method": "r²SCAN", "program": "dft", "energy_above_hull_meV_per_atom": 0, "magnetic_order": "none"}, "run_times": {"this_property": ["The learned potential PET-OMat, first guess at the structure, which DFT may not use (3 atoms): 8 s on 4 vCPUs (AMD EPYC).", "The learned potential PET-OMat, screening and relaxations of candidate slabs, 3 runs (at most 112 atoms): from 27 s (1 face) to 1.8 min (7 faces) on 16 vCPUs (AMD EPYC), summing to 2.7 min.", "r²SCAN relaxation in a fixed cell, 4 runs (cell with vacuum): from 12 s (12 atoms, 81 k-points, 5 steps) to 45 s (30 atoms, 36 k-points, 4 steps) on 16 vCPUs (AMD EPYC), summing to 1.9 min.", "r²SCAN single point, 5 runs: from 19 s (12 atoms, 169 k-points, cell with vacuum) to 73 s (3 atoms, 3,510 k-points) on 4 vCPUs (AMD EPYC), summing to 3.6 min.", "r²SCAN single point, 3 runs (cell with vacuum): from 19 s (15 atoms, 169 k-points) to 42 s (30 atoms, 81 k-points) on 16 vCPUs (AMD EPYC), summing to 1.7 min.", "Together these used 1.9 vCPU-hours.", "These runs were for 4 cuts of its faces together."]}}